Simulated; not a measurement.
{"formula": "LaPt2Si2", "space_group": "P4/nmm", "property": "surface energy and work function", "of": {"face": "(0 0 1)", "terminations": ["La, with Pt at 1.22 Å beneath it as cut", "Si, with 2 Pt at 1.26 Å beneath it as cut"]}, "method": {"name": "r²SCAN on a slab", "program": "dft", "known_error": "In our r²SCAN tests, work functions were 0.2 eV too low on average and up to 0.7 (37 faces of 16 crystals), and five elements' mean surface energies within 21% of measurement; compounds' are untested."}, "notes": ["The surface stress is rough: in our test on one face of a metal, it went from 0.8 to 1.9 N/m with the mesh and the thickness.", "The cut breaks 21.5 La–Pt (3.32 Å), 21.5 La–Si (3.30 Å) and 5.4 Pt–Si (2.48 Å) bonds per nm², for the two new faces together.", "The slab's two sides differ, so its energy and stress are their means, and any pair of numbers is in the order of the terminations.", "The slab is bare and stoichiometric. A learned potential (PET-OMat) chose its cut and starting positions, from which r²SCAN relaxed it, with its middle held. A reconstruction may have been missed, and no other thickness was tried.", "The values leave out spin–orbit coupling."], "values": {"mean_surface_energy_J_per_m2": 1.56, "work_function_eV": [2.53, 4.7], "mean_tensile_surface_stress_averaged_over_directions_N_per_m": 0.4, "outer_atoms_move_out_from_slab_middle_A": [{"La": -0.12}, {"Si": -0.25}]}, "structure": {"origin_choice": 2, "cell": {"a": 4.311, "c": 9.848}, "sites": [["La", "2c", 0.25, 0.25, 0.2565], ["Pt", "2a", 0.75, 0.25, 0], ["Pt", "2c", 0.25, 0.25, 0.6198], ["Si", "2b", 0.75, 0.25, 0.5], ["Si", "2c", 0.25, 0.25, 0.8718]], "relaxed_in": "r²SCAN", "starting_structure": "a calculated one from the Materials Project", "slab": {"atoms": 20, "thickness_A": 19.7, "surface_cell": {"a": 4.31, "b": 4.31, "gamma": 90.0}}}, "ground_state": {"method": "r²SCAN", "program": "dft", "energy_above_hull_meV_per_atom": 0, "magnetic_order": "none"}, "notes_on_the_results": {"notes": ["Another cut of this face gives 1.63 J/m², as the mean of its two sides."]}, "run_times": {"this_property": ["The learned potential PET-OMat, first guess at the structure, which DFT may not use (10 atoms): 7 s on 4 vCPUs (AMD EPYC).", "The learned potential PET-OMat, screening and relaxations of candidate slabs, 4 runs (at most 112 atoms): from 37 s (1 face) to 3.1 min (13 faces) on 16 vCPUs, summing to 5.6 min.", "r²SCAN relaxation in a fixed cell, 6 runs (cell with vacuum): from 20 s (20 atoms, 81 k-points, 4 steps) to 2.2 min (60 atoms, 20 k-points, 5 steps) on 16 vCPUs (AMD EPYC), summing to 6.5 min.", "r²SCAN single point, 9 runs: from 9 s (10 atoms, 1,183 k-points) to 2.1 min (60 atoms, 42 k-points, cell with vacuum) on 16 vCPUs (AMD EPYC), summing to 6.6 min.", "r²SCAN single point, 2 runs (10 atoms): 47 s (1,248 k-points) and 87 s (1,326 k-points) on 4 vCPUs (Intel Xeon).", "Together these used 5.1 vCPU-hours.", "These runs were for 6 cuts of its faces together."]}}